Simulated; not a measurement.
{"subject": "A step of wet etching: the Si–C bond of Si(OH)₃–CH₃, attacked in water by F⁻, with 6 further water molecules", "context": "The cluster is a free molecule that stands for one site of a low-k organosilicate, with no lattice to hold it. The etchant is met in ammonium fluoride and buffered HF. Clusters and etchants are crossed systematically, so this needn't be a workable etch, and one step's rate isn't a film's etch rate.", "cluster_smiles": "O[Si:1](O)(O)[CH3:2]", "etchant_smiles": "[F-:3]", "numbered_atoms": "1 is the centre, 2 leaves it, and 3 or an atom like it attacks. Protons on N, O, S and halogens are free to move, so the names are of the starting forms.", "total_charge": -1, "method": {"search": "A learned potential (OrbMol-v2), with a correction for the solvent that we fitted to DFT, searched at random for the complexes, intermediates and saddles, with protons passing directly or by way of the other molecules. It kept only paths on which the named etchant breaks the named bond, though a water may bind the centre too, and which leave the cluster's other bonds whole. So an attack by another of the molecules, on another bond or on a capping group may be faster. Most of that search ran on a quicker network that we taught to copy the potential, which then refined the lowest. All structures are closed shells, so no path by way of radicals, or of the solid's own electrons and holes, was searched.", "structures_and_vibrations": "B3LYP-D4 in PySCF, in a C-PCM continuum of water with SMD's radii (but at least 2 Å for metals), then converged the lowest candidates, followed each saddle downhill to both its ends by relaxations in short steps, and gave the vibrations, by differences of its forces. Its basis is def2-SVP on H to F, and def2-TZVP on heavier atoms without the main groups' f functions, with diffuse functions on N, chalcogens and halogens. Every structure, vibration and energy here is from DFT or beyond. ", "energies": "Final energies are single points by PySCF, in the def2-TZVPD basis with density fitting, in SMD's continuum of water at 25 °C, with SMD18's radii for Br and I and at least 2 Å for each metal. Elements past Kr have def2's scalar-relativistic core potentials, and there is no other relativity, no spin–orbit coupling and no counterpoise correction. The second continuum is C-PCM, with 1.2 times the van der Waals radii (1.32 Å for H, and at least 2.4 Å for metals) and no surface tensions. The values in a vacuum are on the same structures. There most ions with two or more negative charges don't bind their last electrons, which only the basis holds in. CCSD(T) is a composite estimate of its basis limit in a vacuum, with ωB97M-V's solvation energy added: Hartree–Fock in quadruple zeta, MP2's correlation extrapolated from triple and quadruple zeta (both by PySCF), and Psi4's DLPNO-CCSD(T) less its local MP2 in triple zeta, with its normal cut-offs, but for a tight one on pairs and looser ones on triples. The bases are jun-cc-pV(n+d)Z for H, B to F and Al to Cl, cc-pwCVnZ for the d block, and aug-cc-pwCVnZ less its highest diffuse shell for the heavier p block, with core potentials from Cu on. The d block's outer cores and the heavier p block's d shells are correlated, and other cores are frozen. On 14 small reactions of ours, the local approximation was 0.014 eV (0.6% of their mean size) from canonical CCSD(T) on average, and at most 0.04 eV (3%), and bound every complex a little too weakly.", "charges_and_bond_orders": "Charges, Wiberg's bond orders (both in intrinsic atomic orbitals) and frontier levels are ωB97M-V's in SMD. Atoms are numbered by their lines in that point's own structure, and angles are in degrees.", "free_energies": "A free energy adds to each method's energy the zero-point and thermal terms of a rigid rotor and harmonic oscillator, with Grimme's free-rotor entropy for soft modes, at 1 mol/L. Each state is the lowest arrangement that was found for it, with no symmetry number or entropy of conformers, so values are for one bond. Changes of conformer and of hydrogen bonds, the moves of protons away from an intermediate's centre or within the reactants' and products' complexes, and a metal's uptake of water are all taken to be fast.", "barriers_and_rates": "The barrier is the largest rise in free energy along the path, from the separate reactants, their complex, or any intermediate that is reached before that rise's top. B3LYP-D4, with estimated thermal terms, judges which minima off the path are so reached. But where such a minimum seemed deep enough to raise the barrier, and its way in lay within about 30 kJ/mol of that top, ωB97M-V at 25 °C settles it for all methods. Every method's barrier is along the path that is lowest by ωB97M-V, which needn't be its own lowest. Rates are Eyring's, with no tunnelling or recrossing. The continuum is that of pure water at 25 °C at every temperature, which is a rough stand-in for a hot or concentrated bath, and its own entropy is counted in the energy. Bringing molecules together costs a gas's entropy here, so a barrier from the separate reactants probably grows too fast with temperature, by roughly 15 kJ/mol in 100 K, and these rates give no reliable activation energy."}, "known_errors": "These calculations missed their check against measurements, in every method. On 31 measured rates of molecules in water, ωB97M-V's barriers are 13 kJ/mol (17%) off on average, which is over a hundredfold in rate. It orders 49 of 53 clearly different pairs of molecules' rates rightly, but its differences are about as far off as the measured ones are large. Against 19 etch rates of Si, Ge and their compounds, each taken as one site's barrier, it's 27 kJ/mol (30%) off, and orders only 16 of 21 clear pairs rightly, so it doesn't predict selectivities. Its 22 activation energies are 30 kJ/mol (51%) too low on average. No molecule tested an oxidation, fluoride's attack on Si, or any bond of Si or Ge but Si–O, and nothing tested HfO₂, ZrO₂, a low-k film or any III–V compound but AlN. In our own tests, three new searches in place of the one, with an earlier and less thorough way of following them up, moved 102 barriers by 4 kJ/mol (6%) on average, 13 of them by over 10, and by at most 26. Converging and vibrating the structures again in a triple-zeta basis on every atom moved 21 smaller cases' barriers by 1.2 kJ/mol (1.4%) on average, and by at most 4. The forces leave out the grid's response. Adding it, on a finer grid, moved 34 structures' free energies by 0.3 kJ/mol on average (0.4% of a typical barrier), and by at most 3.", "separate_reactants": {"about": "The zero of every level is the cluster alone at 1 mol/L, and the etchant together with its waters at 1 mol/L, each in the continuum. The etchant's waters are arranged as in a further search, for forms with fewer hydrogen bonds, whose softer vibrations lower the free energy. ", "cluster": {"centre": "Si2", "centre's_charge": 1.86, "centre's_neighbours": [{"atoms": "Si2–C1", "group": "CH₃, which leaves", "length_ang": 1.842, "bond_order": 0.79, "charge": -0.95}, {"atoms": "Si2–O3", "group": "OH", "length_ang": 1.65, "bond_order": 0.74, "charge": -0.92, "hydrogen_bonds_accepted": 0, "angle_from_the_leaving_atom": 114}, {"atoms": "Si2–O4", "group": "OH", "length_ang": 1.65, "bond_order": 0.74, "charge": -0.92, "hydrogen_bonds_accepted": 0, "angle_from_the_leaving_atom": 114}, {"atoms": "Si2–O5", "group": "OH", "length_ang": 1.651, "bond_order": 0.75, "charge": -0.92, "hydrogen_bonds_accepted": 0, "angle_from_the_leaving_atom": 106}], "highest_filled_eV": -11.13, "lowest_empty_eV": 0.699}, "etchant_with_its_waters": {"molecules": "F⁻ + 6 H₂O", "highest_filled_eV": -11.14, "imaginary_modes_counted_as_real_per_cm": ["4i"]}}, "mechanism": "associative: the centre takes a new group, and the bond breaks afterwards", "lowest_path_found": [{"point": "the reactants' complex", "molecules": "SiCH₆O₃ + F⁻ + 6 H₂O", "free_energy_at_25_C_kJ_per_mol": {"ωB97M-V": 28.4, "PBE0-D3(BJ)": 16.3, "r²SCAN-D4": 14.3, "LC-ωPBE-D3(BJ)": 31.7, "ωB97M-V in C-PCM": 11.7}, "energy_without_thermal_terms_by_ωB97M-V_kJ_per_mol": -62.1, "centre": "Si2", "centre's_charge": 1.83, "centre's_neighbours": [{"atoms": "Si2–C5", "group": "CH₃, which leaves", "length_ang": 1.847, "bond_order": 0.79, "charge": -0.94}, {"atoms": "Si2–O1", "group": "OH", "length_ang": 1.648, "bond_order": 0.74, "charge": -0.93, "hydrogen_bonds_accepted": 1, "angle_from_the_leaving_atom": 110}, {"atoms": "Si2–O3", "group": "OH", "length_ang": 1.656, "bond_order": 0.73, "charge": -0.92, "hydrogen_bonds_accepted": 1, "angle_from_the_leaving_atom": 112}, {"atoms": "Si2–O4", "group": "OH", "length_ang": 1.641, "bond_order": 0.78, "charge": -0.94, "hydrogen_bonds_accepted": 0, "angle_from_the_leaving_atom": 107}]}, {"point": "saddle 1", "what": "Between the two ends of its descents, Si2–F6 forms.", "unstable_mode_per_cm": "137i", "that_mode_mostly_changes": ["Si2–F6"], "free_energy_at_25_C_kJ_per_mol": {"ωB97M-V": 64.9, "PBE0-D3(BJ)": 68.2, "r²SCAN-D4": 60.3, "LC-ωPBE-D3(BJ)": 75.3, "ωB97M-V in C-PCM": 56.5}, "energy_without_thermal_terms_by_ωB97M-V_kJ_per_mol": -22.3, "centre": "Si2", "centre's_charge": 1.8, "centre's_neighbours": [{"atoms": "Si2–C5", "group": "CH₃, which leaves", "length_ang": 1.862, "bond_order": 0.79, "charge": -0.92}, {"atoms": "Si2–O1", "group": "OH", "length_ang": 1.649, "bond_order": 0.76, "charge": -0.92, "hydrogen_bonds_accepted": 0, "angle_from_the_leaving_atom": 120}, {"atoms": "Si2–O3", "group": "OH", "length_ang": 1.714, "bond_order": 0.62, "charge": -0.9, "hydrogen_bonds_accepted": 1, "angle_from_the_leaving_atom": 104}, {"atoms": "Si2–O4", "group": "OH", "length_ang": 1.68, "bond_order": 0.69, "charge": -0.89, "hydrogen_bonds_accepted": 1, "angle_from_the_leaving_atom": 117}, {"atoms": "Si2–F6", "group": "F", "length_ang": 2.218, "bond_order": 0.21, "charge": -0.67, "hydrogen_bonds_accepted": 2, "angle_from_the_leaving_atom": 83}]}, {"point": "intermediate 1", "what": "an adduct", "molecules": "SiCH₆O₃F⁻ + 6 H₂O", "free_energy_at_25_C_kJ_per_mol": {"ωB97M-V": 59.5, "PBE0-D3(BJ)": 61.0, "r²SCAN-D4": 53.8, "LC-ωPBE-D3(BJ)": 71.4, "ωB97M-V in C-PCM": 47.2}, "energy_without_thermal_terms_by_ωB97M-V_kJ_per_mol": -34.8, "centre": "Si2", "centre's_charge": 1.8, "centre's_neighbours": [{"atoms": "Si2–C5", "group": "CH₃, which leaves", "length_ang": 1.88, "bond_order": 0.76, "charge": -0.92}, {"atoms": "Si2–O1", "group": "OH", "length_ang": 1.711, "bond_order": 0.65, "charge": -0.88, "hydrogen_bonds_accepted": 1, "angle_from_the_leaving_atom": 118}, {"atoms": "Si2–O3", "group": "OH", "length_ang": 1.689, "bond_order": 0.69, "charge": -0.89, "hydrogen_bonds_accepted": 1, "angle_from_the_leaving_atom": 122}, {"atoms": "Si2–O4", "group": "OH", "length_ang": 1.748, "bond_order": 0.58, "charge": -0.97, "hydrogen_bonds_accepted": 0, "angle_from_the_leaving_atom": 99}, {"atoms": "Si2–F6", "group": "F", "length_ang": 1.845, "bond_order": 0.39, "charge": -0.65, "hydrogen_bonds_accepted": 1, "angle_from_the_leaving_atom": 88}]}, {"point": "saddle 2", "what": "Between the two ends of its descents, Si2–C5 breaks and H13 moves from O1 to C5.", "unstable_mode_per_cm": "1324i", "that_mode_mostly_changes": ["C5–H13", "O1–H13"], "free_energy_at_25_C_kJ_per_mol": {"ωB97M-V": 172.4, "PBE0-D3(BJ)": 163.2, "r²SCAN-D4": 153.8, "LC-ωPBE-D3(BJ)": 184.9, "ωB97M-V in C-PCM": 157.7}, "energy_without_thermal_terms_by_ωB97M-V_kJ_per_mol": 99.8, "centre": "Si2", "centre's_charge": 1.91, "centre's_neighbours": [{"atoms": "Si2–C5", "group": "CH₃, which leaves", "length_ang": 2.453, "bond_order": 0.24, "charge": -0.98}, {"atoms": "Si2–O1", "group": "OH", "length_ang": 1.647, "bond_order": 0.73, "charge": -0.96, "hydrogen_bonds_accepted": 2, "angle_from_the_leaving_atom": 77}, {"atoms": "Si2–O3", "group": "OH", "length_ang": 1.653, "bond_order": 0.74, "charge": -0.91, "hydrogen_bonds_accepted": 0, "angle_from_the_leaving_atom": 88}, {"atoms": "Si2–O4", "group": "OH", "length_ang": 1.664, "bond_order": 0.7, "charge": -0.88, "hydrogen_bonds_accepted": 1, "angle_from_the_leaving_atom": 88}, {"atoms": "Si2–F6", "group": "F", "length_ang": 1.664, "bond_order": 0.54, "charge": -0.6, "hydrogen_bonds_accepted": 1, "angle_from_the_leaving_atom": 176}], "other_changing_bonds": [{"atoms": "O1–H13", "length_ang": 1.149, "bond_order": 0.47}, {"atoms": "C5–H13", "length_ang": 1.532, "bond_order": 0.32}]}, {"point": "the products' complex", "molecules": "SiH₂O₃F⁻ + CH₄ + 6 H₂O", "free_energy_at_25_C_kJ_per_mol": {"ωB97M-V": -58.2, "PBE0-D3(BJ)": -61.3, "r²SCAN-D4": -72.7, "LC-ωPBE-D3(BJ)": -50.3, "ωB97M-V in C-PCM": -71.7}, "energy_without_thermal_terms_by_ωB97M-V_kJ_per_mol": -129.9, "centre": "Si2", "centre's_charge": 1.92, "centre's_neighbours": [{"atoms": "Si2–C5", "group": "CH₄, which leaves", "length_ang": 4.067, "bond_order": 0, "charge": -0.67}, {"atoms": "Si2–O1", "group": "O", "length_ang": 1.587, "bond_order": 0.93, "charge": -1.05, "hydrogen_bonds_accepted": 3}, {"atoms": "Si2–O3", "group": "OH", "length_ang": 1.637, "bond_order": 0.75, "charge": -0.95, "hydrogen_bonds_accepted": 0}, {"atoms": "Si2–O4", "group": "OH", "length_ang": 1.637, "bond_order": 0.75, "charge": -0.95, "hydrogen_bonds_accepted": 0}, {"atoms": "Si2–F6", "group": "F", "length_ang": 1.641, "bond_order": 0.58, "charge": -0.61, "hydrogen_bonds_accepted": 0}]}], "barrier": {"at_25_C_kJ_per_mol": {"ωB97M-V": 172.4, "PBE0-D3(BJ)": 163.2, "r²SCAN-D4": 153.8, "LC-ωPBE-D3(BJ)": 184.9, "ωB97M-V in C-PCM": 157.7}, "range_over_the_methods_kJ_per_mol": 31.1, "that_range_as_percent_of_ωB97M-V's_barrier": 18, "by_ωB97M-V_it_runs": "from the separate reactants to saddle 2", "its_parts_by_ωB97M-V_kJ_per_mol": {"energy_in_a_vacuum": 0.3, "the_continuum": 99.5, "zero_point_energy": 7.4, "thermal_enthalpy": -8.6, "minus_T_times_entropy": 73.7}, "the_same_rise_by_the_structures'_B3LYP-D4_kJ_per_mol": 188.9}, "rates": [{"celsius": 25, "barrier_by_ωB97M-V_kJ_per_mol": 172.4, "log10_of_the_rate_per_second_with_1_mol_per_L_of_etchant": {"ωB97M-V": -17.4, "PBE0-D3(BJ)": -15.8, "r²SCAN-D4": -14.2, "LC-ωPBE-D3(BJ)": -19.6, "ωB97M-V in C-PCM": -14.8}, "log10_of_the_dilute_rate_constant_from_the_separate_reactants_by_ωB97M-V_L_per_mol_s": -17.4}, {"celsius": 80, "barrier_by_ωB97M-V_kJ_per_mol": 185.5, "log10_of_the_rate_per_second_with_1_mol_per_L_of_etchant": {"ωB97M-V": -14.6, "PBE0-D3(BJ)": -13.2, "r²SCAN-D4": -11.8, "LC-ωPBE-D3(BJ)": -16.4, "ωB97M-V in C-PCM": -12.4}}], "net_reaction": {"about": "That bond's reaction with the neutral reagent, between separate molecules in the continuum with no explicit water, each at 1 mol/L but for water, which is pure. Against eight measured equilibria, ωB97M-V's net reactions are 28 kJ/mol (109%) too favourable for the four in which HF replaces a borate's OH, and 6 (47%) off on average for the rest. Against the NBS tables (Wagman et al., J. Phys. Chem. Ref. Data 11, Suppl. 2, 1982), ωB97M-V in SMD hydrates a lone HF 14 kJ/mol (43%) too weakly, and a water 4 kJ/mol (16%) too strongly, which by itself makes the side with HF too high.", "smiles": "C[Si](O)(O)O + F >> C + O[Si](O)(O)F", "free_energy_at_25_C_kJ_per_mol": {"ωB97M-V": -133.4, "PBE0-D3(BJ)": -126.5, "r²SCAN-D4": -139.9, "LC-ωPBE-D3(BJ)": -127.5, "CCSD(T)": -135.2, "ωB97M-V in C-PCM": -139.3}, "energy_without_thermal_terms_by_ωB97M-V_kJ_per_mol": -130.0}, "other_saddles_or_held_points": {"about": "These are the structures' own B3LYP-D4 energies, with no thermal terms, above the reactants' complex. None is on the paths above.", "list": [{"between": ["the products' complex", "an intermediate with the bond broken and nothing in its place"], "is_a_saddle": false, "energy_kJ_per_mol": 152.6, "changing_bonds_ang": ["Si–F 3.68"]}, {"between": ["the products' complex", "an intermediate with the bond broken and nothing in its place"], "is_a_saddle": false, "energy_kJ_per_mol": 158.1, "changing_bonds_ang": ["Si–F 3.28"]}, {"between": ["the reactants' complex", "an intermediate with the bond broken and nothing in its place"], "is_a_saddle": true, "energy_kJ_per_mol": 204.5, "changing_bonds_ang": ["Si–C 2.04", "C–H 1.28", "O–H 1.43"]}, {"between": ["the reactants' complex", "an intermediate with the bond broken and nothing in its place"], "is_a_saddle": true, "energy_kJ_per_mol": 206.4, "changing_bonds_ang": ["Si–C 2.04", "C–H 1.28", "O–H 1.43"]}]}, "starts_in_the_search": 7656, "series": ["Si–CH₃, with OH or F on the centre, in which what changes is the number of F groups on the centre", "Si–CH₃, with OH or OSiH₃ on the centre, in which what changes is the number of OSiH₃ groups on the centre", "Si–CH₃, with OH or CH₃ on the centre, in which what changes is the number of CH₃ groups on the centre", "Si(OH)₃ bound to an organic group, in which what changes is the group that leaves", "Si(OH)₃ bound to a bridging C, in which what changes is the group that leaves", "Si(OH)₃–CH₃ with each etchant"], "structures_ang": {"the separate cluster": ["C -1.303 -0.130 0.599", "Si 0.368 -0.042 -0.171", "O 1.531 -0.867 0.659", "O 0.465 -0.794 -1.636", "O 0.737 1.563 -0.290", "H -1.301 0.343 1.595", "H -1.620 -1.178 0.714", "H -2.048 0.391 -0.025", "H 1.711 -0.606 1.575", "H -0.128 -0.497 -2.342", "H 1.587 1.818 -0.679"], "the reactants' complex": ["O 1.236 -0.464 -0.840", "Si 0.158 -1.641 -0.428", "O -0.114 -1.572 1.204", "O -1.278 -1.396 -1.183", "C 0.785 -3.292 -0.970", "F 2.311 0.979 0.925", "O 2.026 -0.875 2.689", "O -1.600 0.672 2.025", "O -2.727 0.794 -0.417", "O 0.768 1.336 -2.827", "O -0.971 2.812 -1.240", "O 0.247 2.570 1.279", "H 1.673 0.116 -0.131", "H 0.667 -1.409 1.802", "H -1.827 -0.607 -0.949", "H 0.965 -3.305 -2.057", "H 0.063 -4.089 -0.731", "H 1.736 -3.526 -0.465", "H 1.752 -0.494 3.536", "H 2.203 -0.093 2.088", "H -1.122 -0.162 1.821", "H -0.929 1.379 1.843", "H -2.457 0.780 0.542", "H -3.696 0.759 -0.430", "H 0.313 0.891 -3.557", "H 0.941 0.625 -2.160", "H -1.681 2.166 -1.034", "H -0.373 2.327 -1.855", "H -0.121 2.712 0.376", "H 1.052 2.003 1.143"], "saddle 1": ["O 0.534 -0.309 -1.116", "Si -1.106 -0.403 -0.970", "O -1.173 -1.960 -1.683", "O -1.731 -0.846 0.525", "C -2.199 0.629 -2.071", "F -0.901 1.511 0.132", "O 1.983 -0.229 2.316", "O 0.692 3.456 -0.434", "O 0.594 -3.768 -0.651", "O 0.299 -2.374 1.766", "O -0.201 1.540 2.713", "O 2.419 1.416 0.061", "H 1.039 0.395 -0.661", "H -2.059 -2.328 -1.799", "H -1.841 -0.077 1.106", "H -3.004 1.105 -1.491", "H -2.655 0.021 -2.868", "H -1.614 1.433 -2.544", "H 2.188 0.258 1.491", "H 1.450 -1.014 2.045", "H 0.000 2.763 -0.233", "H 0.591 4.128 0.256", "H -0.036 -3.136 -1.085", "H 1.442 -3.617 -1.097", "H -0.475 -1.864 1.441", "H 0.534 -2.931 0.990", "H 0.568 0.929 2.704", "H -0.476 1.567 1.765", "H 3.194 1.436 -0.520", "H 1.942 2.271 -0.089"], "intermediate 1": ["O -1.143 -1.624 -0.791", "Si -1.396 -0.025 -1.342", "O -0.275 1.176 -0.950", "O -0.478 -0.332 -2.798", "C -3.049 0.390 -2.137", "F -2.181 0.281 0.299", "O -1.028 -0.010 2.710", "O 1.451 -2.186 -0.257", "O 2.338 0.382 -1.011", "O 1.501 -1.119 2.325", "O 2.664 1.315 1.502", "O 0.066 2.368 1.624", "H -1.588 -1.798 0.052", "H -0.346 1.580 -0.059", "H -0.890 -0.999 -3.364", "H -3.274 1.460 -1.987", "H -3.868 -0.175 -1.663", "H -3.069 0.191 -3.219", "H -0.169 -0.473 2.564", "H -1.474 -0.013 1.834", "H 1.698 -3.083 -0.526", "H 0.499 -2.069 -0.517", "H 2.210 -0.574 -0.829", "H 1.407 0.715 -1.083", "H 1.991 -0.285 2.156", "H 1.509 -1.579 1.455", "H 3.540 1.686 1.687", "H 2.678 1.019 0.551", "H -0.343 1.646 2.150", "H 1.020 2.136 1.623"], "saddle 2": ["O -0.713 -1.183 -0.734", "Si -0.912 0.318 -1.381", "O -1.006 0.524 -3.019", "O -1.534 1.529 -0.424", "C -3.164 -0.650 -1.480", "F 0.654 0.870 -1.271", "O -0.543 1.400 2.245", "O 1.539 -2.681 -1.045", "O 2.914 1.078 0.391", "O 2.734 -1.568 1.225", "O 0.034 -1.275 1.936", "O 1.893 2.575 2.473", "H -1.837 -1.219 -0.970", "H -1.837 0.240 -3.425", "H -2.495 1.502 -0.304", "H -3.568 0.307 -1.857", "H -3.750 -0.895 -0.574", "H -3.394 -1.408 -2.251", "H -0.315 0.436 2.225", "H -0.893 1.566 1.344", "H 1.952 -2.430 -1.885", "H 0.705 -2.146 -1.000", "H 2.603 1.652 1.133", "H 2.151 1.037 -0.214", "H 2.418 -1.997 0.396", "H 2.873 -0.626 0.966", "H 1.007 -1.385 1.831", "H -0.292 -1.293 1.005", "H 0.971 2.207 2.407", "H 1.806 3.516 2.259"], "the products' complex": ["O 0.447 -1.015 -0.700", "Si 1.501 -0.945 0.484", "O 0.934 -1.278 1.983", "O 2.311 0.470 0.628", "C -1.207 1.541 2.223", "F 2.659 -2.074 0.206", "O 1.390 -0.220 -3.063", "O -1.450 0.776 -1.157", "O -1.166 -2.995 2.068", "O -0.159 3.163 -0.993", "O -1.436 -2.864 -0.637", "O 2.280 1.991 -1.612", "H -1.641 0.588 1.891", "H 0.189 -1.928 2.056", "H 2.347 1.049 -0.181", "H -1.022 1.502 3.307", "H -1.903 2.361 1.996", "H -0.258 1.707 1.695", "H 0.998 -0.575 -2.213", "H 0.629 -0.017 -3.628", "H -0.740 0.104 -0.935", "H -2.106 0.689 -0.449", "H -1.354 -3.033 1.094", "H -0.917 -3.899 2.314", "H -0.129 3.401 -0.054", "H -0.674 2.313 -1.019", "H -2.253 -2.426 -0.920", "H -0.722 -2.160 -0.711", "H 2.004 1.287 -2.245", "H 1.447 2.487 -1.427"]}, "run_times": ["search by a learned potential (OrbMol-v2) plus a model of solvation (30 atoms): 778 s on 32 vCPUs (Intel Xeon).", "convergence of saddles, with the descents to their ends, by B3LYP-D4 in C-PCM water, in PySCF, 6 runs (30 atoms): 690 to 1,167 s each on 8 vCPUs (AMD EPYC, Intel Xeon).", "relaxation of the lowest candidates by B3LYP-D4 in C-PCM water, in PySCF, 3 runs (30 atoms): 426 to 762 s each on 8 vCPUs (AMD EPYC, Intel Xeon).", "vibrations by B3LYP-D4 in C-PCM water, in PySCF, 5 runs (30 atoms): 537 to 788 s each on 32 vCPUs (AMD EPYC).", "def2-TZVPD single points in PySCF, in four functionals in SMD water, and in ωB97M-V also in C-PCM and a vacuum, 12 runs (2 to 30 atoms): 11 to 1,883 s each on 4 vCPUs (AMD EPYC, Intel Xeon).", "search by a learned potential (OrbMol-v2) plus a model of solvation, 2 runs (11 to 19 atoms): 84 to 645 s each on 16 vCPUs (AMD EPYC).", "relaxation of the lowest candidates by B3LYP-D4 in C-PCM water, in PySCF, 5 runs (2 to 19 atoms): 12 to 289 s each on 4 vCPUs (AMD EPYC).", "vibrations by B3LYP-D4 in C-PCM water, in PySCF, 4 runs (2 to 11 atoms): 7 to 157 s each on 4 vCPUs (AMD EPYC).", "vibrations by B3LYP-D4 in C-PCM water, in PySCF (19 atoms): 385 s on 16 vCPUs (AMD EPYC).", "search by a learned potential (OrbMol-v2) plus a model of solvation, 3 runs (2 to 8 atoms): 11 to 142 s each on 4 vCPUs (AMD EPYC)."]}